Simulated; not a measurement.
{"formula": "CeCr3(BO3)4", "space_group": "R32", "property": "orbital make-up of the electronic states", "method": {"name": "r²SCAN+U (U = 1 eV on Ce and 1 eV on Cr), with Löwdin's projections of the states", "program": "dft", "known_error": "We haven't tested it with a U on an f shell, and without a U another choice of orbitals often changes a share by 10 to 60% of itself, and typically moves a centre by 0.1 eV, or by 0.3 for an early metal's d and 0.7 for a metal's p."}, "notes": ["The DFT code projects the states on free atoms' orbitals, made orthogonal by Löwdin's method, and our own script averages over energy, so counts and shares are approximate.", "A shell's centre is the mean energy of the middle 80% of its filled states, over all its element's atoms, and its marks are the means around their 10% and 90% points. Its count includes its share of the bonds, so a formally empty shell has one too.", "What a shell has below the lowest energy that is counted, as in the 2s bands of N, O and F, is left out, so its count can be short.", "Energies are from the valence-band top, and states are counted down to −12 eV. A shell may have gaps between its marks, so its centre is a mean and needn't be a level. Weight in a distant band can pull a mark far out, and the centre too.", "The U lowers the filled states of the shell that it acts on and raises the empty ones, so these figures depend on its size.", "The shares of the highest filled and the lowest empty state are means over any states that are degenerate with them. Those within 0.3 eV can differ, since a flatter band nearby can outweigh that state.", "The rest of the states lies in shells that aren't named, such as most elements' outer s, or in no orbital, as between the atoms. Most metals' empty p shells aren't projected on, so their neighbours' counts and shares take in part of that weight.", "The d shell of Ce is wide enough to take in part of the neighbours' states, so its weight in the filled states can be too high.", "These states are calculated without spin–orbit coupling, which would split Ce 4f.", "The remaining notes are on the crystal's structure and ground state.", "In our tests on oxides, the gap in r²SCAN with a U missed measured ones by 0.5 eV on average, and was about as often too wide as too narrow.", "r²SCAN+U can choose the wrong magnetic order, or give one to a crystal that really has none."], "caution": "The crystal's structure or ground state is in some doubt; see the notes after the results.", "values": {"filled_shells": {"Ce 5d": {"electrons_per_atom": 1.1, "centre_eV": -5.47, "lower_mark_eV": -8.1, "upper_mark_eV": -3.0}, "Ce 4f": {"electrons_per_atom": 1.2, "centre_eV": -0.29, "lower_mark_eV": -3.8, "upper_mark_eV": 0.0}, "Cr 3d": {"electrons_per_atom": 4.0, "centre_eV": -3.72, "lower_mark_eV": -7.5, "upper_mark_eV": -1.8}, "B 2p": {"electrons_per_atom": 1.0, "centre_eV": -6.97, "lower_mark_eV": -8.1, "upper_mark_eV": -4.5}, "O 2p": {"electrons_per_atom": 4.9, "centre_eV": -5.33, "lower_mark_eV": -8.4, "upper_mark_eV": -2.9}}, "shares_within_0.3_eV_of_the_valence_band_top_percent": {"Ce 4f": 98, "O 2p": 1, "Cr 3d": 1}, "shares_within_0.3_eV_of_the_conduction_band_bottom_percent": {"Cr 3d": 61, "O 2p": 13, "Ce 4f": 11, "B 2p": 4, "Ce 5d": 1, "the rest": 10}, "shares_of_the_highest_filled_state_percent": {"Ce 4f": 98, "O 2p": 1}, "shares_of_the_lowest_empty_state_percent": {"Cr 3d": 75, "O 2p": 7, "Ce 5d": 1, "the rest": 17}, "other_spins_edge_below_the_valence_band_top_eV": 2.26, "other_spins_edge_above_the_conduction_band_bottom_eV": 0.84, "top_and_bottom_have_opposite_spins": false}, "structure": {"cell": {"a": 9.544, "c": 7.57}, "sites": [["Ce", "3a", 0, 0, 0], ["Cr", "9d", 0.4436, 0, 0], ["B", "3b", 0, 0, 0.5], ["B", "9e", 0.5589, 0, 0.5], ["O", "9e", 0.1449, 0, 0.5], ["O", "9e", 0.4134, 0, 0.5], ["O", "18f", 0.0306, 0.8117, 0.1873]], "relaxed_in": "r²SCAN+U (U = 1 eV on Ce and 1 eV on Cr)", "starting_structure": "a calculated one from the Open Quantum Materials Database"}, "ground_state": {"method": "r²SCAN+U", "program": "dft", "energy_above_hull_meV_per_atom": 4, "magnetic_order": "ferromagnetic"}, "notes_on_the_results": {"notes": ["The remaining notes are on the crystal's structure and ground state.", "The electrons with a U may settle in several states, and this is the lowest that a search found in this cell."]}, "run_times": {"this_property": ["r²SCAN+U single point with density of states (20 atoms, 5×5×5 k-mesh, 10×10×10 k-mesh for the density of states, spin-polarised): 2.8 min on 16 vCPUs (Intel Xeon)."]}}